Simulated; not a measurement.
{"step": "SiCl2I* → SiCl2* + I*", "face": "TiSi(210)", "about": "Part of a network of reactions for the thermal atomic layer deposition of TiSi on itself. The slab was cut from the crystal at rev-vdW-DF2's lattice (a = 6.520, b = 3.632, c = 4.994 Å), and is 8.2 Å thick, with its lowest 56% of atoms held and Si outermost. In rev-vdW-DF2 it had the lowest surface energy of 38 endings of 9 low-index faces that aren't polar, each in its smallest cell, at chemical potentials midway between those of the film's equilibria with its two neighbouring solids. In rev-vdW-DF2's tests of this slab with Cl, CO and an adatom, a finer k-mesh than the energies' moved an energy of adsorption by up to 0.005 eV (0.3%), a wider cell (where the site was the same) by 0.006 eV (0.4%), and more held layers by 0.03 eV (1.6%), where the percentages are of those energies' mean size.", "method": "Plane-wave PAW DFT in our DFT code. rev-vdW-DF2 made the structures and vibrations, from starts that learned potentials proposed, and r²SCAN+rVV10, optB88-vdW and RPBE are single points on those structures. optB88-vdW is close kin to rev-vdW-DF2, so their agreement shows little, and RPBE has no dispersion, so it binds large fragments too weakly. A star marks what is adsorbed. Each fragment is alone in its cell on a clean face, where a film that grows is crowded and rough. Energies are electronic, with no zero-point energy unless they say so. The slab is Ti32Si32, with its lowest 36 atoms held, in a cell of 0.97 nm² by 25 Å, with a dipole correction. Its k-mesh is 2×2 shifted for structures and 3×3 shifted for energies, which are extrapolated from a Gaussian smearing of 0.2 eV. Each energy had a search for lower electronic states. rev-vdW-DF2's also tested for a magnet, and the other methods have spin only where it found one. Wavenumbers are with the slab held still, so by the reduced mass the stretch of a bond to one of its atoms is too low, by up to about half where that atom is much the lighter. Reactants and products are each at their lowest found, and apart, from runs that aren't among those timed here. Atoms count as bonded within 1.22 times the sum of their covalent radii plus 0.1 Å, and hollows of different stacking aren't told apart.", "search": "The learned potential PET-MAD began 18 scans and 40 guesses with the bonds half made, and refined the lowest, which it also tried at 24 other places. Another learned potential climbed from 32 copies of the lowest tops. DFT tried 3 of the lowest paths, and a lower one may exist. Moves between sites and conformers are taken to be faster than the step. One calculator jumped between all these structures, which is the likely cause of any warning on its trajectory's energy.", "known_errors": ["Against 15 barriers of small molecules on Ru, Rh, Ir and NiAl, derived from measurements (three are those of functionals that match molecular beams, one of them RPBE), the mean absolute error was 0.41 eV (46% of the mean size) in rev-vdW-DF2, 0.50 (55%) in r²SCAN+rVV10, 0.35 (39%) in optB88-vdW and 0.16 (18%) in RPBE. On average rev-vdW-DF2 put the 7 from the gas 0.56 eV (77%) too low, the 5 splittings on the surface 0.29 eV (31%) too low and the 3 recombinations 0.28 eV (22%) too high. In rev-vdW-DF2, 29 differences between them of over 0.2 eV (0.87 on average) were 58% off, and 86% had the right sign. So rev-vdW-DF2 missed our pass mark (0.2 eV and 25%, with differences under 50% off and 85% right in sign). RPBE met it. Trends between faces are barely tested. No measured case had a halogen, a precursor or a large ligand, or was on Mo or a silicide.", "A random 162 steps were searched again on PET-MAD alone, about three times as hard and from another seed. In rev-vdW-DF2 its top was over 0.1 eV lower (about 14% of a typical barrier) in 24, and that much higher in 11. Only 10 of the lower ones were converged saddles that lead to the products, and those were at most 0.5 eV lower.", "As a test of the program alone, VASP made r²SCAN+rVV10 single points on the same structures for 1099 steps of smaller fragments without spin. Its barriers differed from our DFT code's by a mean 0.004 eV (0.6% of their mean size), and by at most 0.03."], "outcome": "The top is a saddle that was converged on DFT's forces, with a negative curvature along its mode. DFT relaxations from its two sides gave the structures before and after it. Those could stop at 0.05 eV/Å, so either may be a shelf and no true minimum.", "top_above_the_reactants_eV": {"rev-vdW-DF2": 0.05, "r²SCAN+rVV10": 0.07, "optB88-vdW": 0.04, "RPBE": 0.05, "range": "0.03 eV, of values near zero (0.03 eV without RPBE)"}, "reaction_energy_eV": {"rev-vdW-DF2": -0.08, "r²SCAN+rVV10": 0.0, "optB88-vdW": -0.04, "RPBE": 0.13, "range": "0.21 eV, of values near zero (0.08 eV without RPBE)", "signs": "differ, but only by RPBE's"}, "rates": {"about": "By transition-state theory, at kT/h over the highest in free energy of the top and the two sides, with no tunnelling, diffusion or count of equivalent paths. Where two fragments meet, a constant is per site, and is to be multiplied by both coverages. The adsorbate's atoms vibrate harmonically on a rigid slab, with imaginary modes and those under 50 cm⁻¹ raised to that, which understates the entropy of what is loosely bound.", "°C": [200, 300, 400], "forward": {"rev-vdW-DF2_zero_point_change_to_the_top_eV": -0.01, "rev-vdW-DF2_prefactor_over_the_top_at_300_°C_per_s": "2.9e+12", "log10_rate_constant_per_s": {"rev-vdW-DF2": [11.9, 12.0, 12.1], "r²SCAN+rVV10": [11.8, 11.9, 12.0], "optB88-vdW": [12.1, 12.1, 12.2], "RPBE": [11.7, 12.0, 12.1], "range": [0.4, 0.2, 0.2], "range_without_RPBE": [0.3, 0.2, 0.2]}}, "backward": {"rev-vdW-DF2_zero_point_change_to_the_top_eV": 0.0, "rev-vdW-DF2_prefactor_over_the_top_at_300_°C_per_s": "2.7e+12", "log10_rate_constant_per_s": {"rev-vdW-DF2": [10.9, 11.2, 11.4], "r²SCAN+rVV10": [11.7, 11.8, 11.9], "optB88-vdW": [11.5, 11.7, 11.8], "RPBE": [13.0, 13.1, 13.0], "range": [2.1, 1.9, 1.6], "range_without_RPBE": [0.8, 0.6, 0.5]}}}, "in_rev-vdW-DF2": {"apart": {"SiCl2I*": "Si to 1 Ti; Cl to 1 Ti; I to 1 Ti", "SiCl2*": "Cl to 1 Ti (×2); Si to 1 Si and 3 Ti", "I*": "I to 2 Ti"}, "along_the_path": {"before": {"eV_against_the_top_on_the_structures_mesh": -0.06, "parting_Si2–I4_Å": 2.74, "bonded": "Si to 1 Ti; Cl to 1 Ti; I to 1 Ti"}, "top": {"eV_against_the_top_on_the_structures_mesh": 0.0, "parting_Si2–I4_Å": 3.27, "bonded": "Si to 1 Si and 2 Ti; Cl to 1 Ti; I to 1 Ti"}, "after": {"eV_against_the_top_on_the_structures_mesh": -0.04, "parting_Si2–I4_Å": 4.09, "bonded": "Si to 1 Si and 2 Ti; Cl to 1 Ti; I to 1 Ti"}}, "at_the_top": {"bonds_to_the_slab_Å": {"Si2–Ti(s)": [2.45, 3.1], "Si2–Si(s)": [2.8], "Cl3–Ti(s)": [2.53], "I4–Ti(s)": [2.74]}, "own_bonds_Å": {"Cl1–Si2": 2.09, "Si2–Cl3": 2.23}, "bader_charge_e": -0.82, "bader_charges_e": {"Cl1": -0.72, "Si2": 1.06, "Cl3": -0.71, "I4": -0.45}, "work_function_eV": {"clean": 4.59, "with_it": 5.15}, "d_band_centre_of_the_bonded_atoms_when_clean_eV": 1.03, "largest_move_of_a_slab_atom_Å": 0.22, "wavenumbers_cm-1": "54i 37 38 58 88 106 123 137 182 205 356 504", "structure_Å": "Cl1 0.00 0.00 3.23; Si2 -0.99 -0.73 1.54; Cl3 -3.09 -0.40 2.19; I4 -1.27 -3.85 2.52; Ti(s) -0.44 -1.03 -0.83; Ti(s) -3.32 0.24 -0.25; Si(s) -1.13 1.59 -0.02; Ti(s) -1.06 -4.18 -0.20"}}, "notes": ["In RPBE the top lies below the reactants or the products, so the barrier is only the rise to the higher of those."], "run_times": ["a search for a fragment's poses with the learned potential PET-MAD (68 atoms): 312 s on 16 vCPUs (Intel Xeon).", "a search for a step's saddles with the learned potential PET-MAD (68 atoms): 292 s on 16 vCPUs (AMD EPYC).", "rev-vdW-DF2 search for a saddle and its ends in our DFT code, with the learned potential PET-MAD choosing the steps (68 atoms): 393 s on 16 vCPUs (Intel Xeon).", "rev-vdW-DF2 relaxation of a slab in our DFT code (64 atoms): 52 s on 16 vCPUs (Intel Xeon).", "rev-vdW-DF2 single point on a slab in our DFT code, with a search for lower electronic states, 3 runs (64 to 68 atoms): 60 to 245 s each on 16 vCPUs (AMD EPYC, Intel Xeon).", "r²SCAN+rVV10 single point on a slab in our DFT code, with a search for lower electronic states, 2 runs (64 to 68 atoms): 122 to 346 s each on 16 vCPUs (Intel Xeon).", "optB88-vdW single point on a slab in our DFT code, with a search for lower electronic states, 2 runs (64 to 68 atoms): 54 to 72 s each on 16 vCPUs (AMD EPYC, Intel Xeon).", "RPBE single point on a slab in our DFT code, with a search for lower electronic states, 2 runs (64 to 68 atoms): 32 to 75 s each on 16 vCPUs (Intel Xeon).", "searches for saddles and their ends with a learned potential, and not DFT (68 atoms): 21 s on one shared H100.", "rev-vdW-DF2 force constants of an adsorbate by finite differences in our DFT code (68 atoms): 239 s on 16 vCPUs (AMD EPYC)."]}